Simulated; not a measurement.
{"formula": "BP", "crystal": "BP", "space_group": "F-43m", "property": "how much a point defect lowers the lattice thermal conductivity", "of": {"defect": "Be on B's site", "site": "4a (0, 0, 0)", "charge": 0, "unpaired_electrons": 1, "masses_amu": {"Be": 9.0, "B": 10.8}, "1e20_per_cm3_as_percent_of_the_atoms": 0.12}, "method": {"programs": "VASP 6.6.1, with our own scripts for the relaxations and force constants", "steps": ["The defect's spin and starting structure were taken from a separate search of ours in VASP, among several structures.", "The aim was to relax it in r²SCAN in supercells of 64 and 216 sites, and in HSE06 and PBEsol in 64, and to take its force constants from moving the nearby atoms by ±0.02 Å, for its scattering of phonons. The runs have a cutoff of 420 eV and one k-point, away from Γ, but for r²SCAN's relaxation in the small supercell, which has 4 symmetric ones."], "sites_in_the_supercells": {"small": 64, "large": 216}}, "no_result": "Relaxed in r²SCAN, in the small supercell with 4 symmetric k-points, its highest filled level lies only 0.05 eV below the lowest empty one of that spin. Its vibrations would then mix those levels, which force constants don't describe.", "structure": {"host": {"cell_in_Å": {"r²SCAN": {"a": 4.532}, "HSE06": {"a": 4.516}, "PBEsol": {"a": 4.521}}, "sites_in_r²SCAN": [["B", "4a", 0.0, 0.0, 0.0], ["P", "4c", 0.25, 0.25, 0.25]], "starting_structure": "a measured one from the Crystallography Open Database"}}, "run_times": ["r²SCAN relaxation in VASP (64 atoms): 218 s on 32 vCPUs (Intel Xeon)."]}